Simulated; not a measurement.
{"formula": "Mg2MnWO6", "space_group": "P2_1/c", "property": "magnetic ordering temperature, exchange couplings and magnons", "method": {"name": "r²SCAN+U (U = 1.7 eV on Mn and 3 eV on W) fit to collinear orders' energies, with a classical Monte Carlo", "program": "The DFT code and UppASD 6.0.2", "known_error": "On oxides and fluorides with a U it was mostly too low, and came within a quarter of the measured ordering temperature for 7 of 9 in our first test but only 1 of 11 in a second, where it gave 0.1 to 2 times the measured one, and it was far too high for a ferromagnetic iodide."}, "notes": ["The couplings are from the energies of collinear orders, with the relaxed crystal held. 18 runs were made, in cells of up to 40 atoms. The k-meshes have 24 to 48 points.", "The magnons are from linear spin-wave theory without anisotropy.", "The Curie–Weiss temperature is much rougher than an ordering temperature, and can have the wrong sign where couplings compete.", "A coupling's neighbours are the number of such pairs that an atom of its first site has, on average.", "With the same couplings, quantum spins S would have mean-field and Curie–Weiss temperatures (S + 1)/S times as large as these classical ones.", "With a U the couplings and magnons may still be too strong. Classical spins order too low, which can hide that in the temperature.", "The values leave out spin–orbit coupling.", "The remaining notes are on the crystal's structure and ground state.", "In our tests on oxides of divalent Mn or Ni, the gap in r²SCAN with a U was mostly too narrow, by up to 1.8 eV.", "r²SCAN+U can choose the wrong magnetic order, or give one to a crystal that really has none."], "values": {"neel_temperature_K": 8.8, "mean_field_temperature_K": 12, "curie_weiss_temperature_K": -17, "model_keeps_the_order": true, "magnon_bandwidth_meV": 1.5, "fastest_magnon_speed_km_per_s": 1.0, "slowest_magnon_speed_km_per_s": 0.42, "mean_spins_with_what_they_induce_μB": {"Mn": 5.0}, "chief_couplings": [{"pair": "Mn–Mn", "distance_Å": 5.17, "neighbours": 2, "spins": "opposed", "J_meV": -0.43}, {"pair": "Mn–Mn", "distance_Å": 5.33, "neighbours": 2, "spins": "parallel", "J_meV": -0.34}, {"pair": "Mn–Mn", "distance_Å": 5.38, "neighbours": 4, "spins": "opposed", "J_meV": -0.27}, {"pair": "Mn–Mn", "distance_Å": 7.42, "neighbours": 2, "spins": "opposed", "J_meV": -0.43}, {"pair": "Mn–Mn", "distance_Å": 7.78, "neighbours": 2, "spins": "opposed", "J_meV": -0.46}]}, "structure": {"cell": {"a": 5.166, "b": 5.327, "c": 9.33, "beta": 123.5}, "sites": [["Mg", "4e", 0.2251, 0.0409, 0.7254], ["Mn", "2a", 0, 0, 0], ["W", "2d", 0.5, 0, 0.5], ["O", "4e", 0.139, 0.1691, 0.4562], ["O", "4e", 0.2449, 0.7049, 0.4011], ["O", "4e", 0.4073, 0.1011, 0.2762]], "relaxed_in": "r²SCAN+U (U = 1.7 eV on Mn and 3 eV on W)", "starting_structure": "a calculated one from the Materials Project"}, "ground_state": {"method": "r²SCAN+U", "program": "dft", "energy_above_hull_meV_per_atom": 70, "magnetic_order": "antiferromagnetic"}, "notes_on_the_results": {"notes": ["They are fitted to E = −Σ J e·e over pairs of unit vectors, so a positive J favours parallel spins. There are 7 couplings, out to 9.3 Å, which take in those of longer bonds. Of the couplings, 2 are too small to tell from none, and taken as none. The fit has no separate term for 5 bonds within that reach, the shortest at 7.42 Å, so their couplings are either missing or taken in by others. The fit misses the energies by 0.02 meV per spin, where those energies span 3.7 meV per spin.", "All of one atom's couplings add up to: Mn +3.03 meV. In such a sum each counts as positive where it favours this order. In the model, parallel spins lie 3.7 meV per spin above this order, with the structure held.", "In the model this order is stable against every small turn, so no spiral, canting or other order lies lower.", "The remaining notes are on the crystal's structure and ground state.", "Another structure of this formula, one from the Materials Project in space group R3, lies 53 meV per atom below the crystal."]}, "run_times": {"this_property": ["r²SCAN+U single point, 17 runs (spin-polarised): from 5 s (20 atoms, 48 k-points) to 25 s (40 atoms, 24 k-points) on 16 vCPUs, summing to 4.3 min.", "r²SCAN+U single point (20 atoms, 48 k-points, spin-polarised): 16 s on 4 vCPUs (AMD EPYC).", "UppASD, classical Heisenberg Monte Carlo temperature scan with the model's ground state and spin waves (4 spins and 24 couplings per cell, supercells of some thousands of spins): 23 s on 16 vCPUs (AMD EPYC).", "Together these used 76 vCPU-minutes."]}}